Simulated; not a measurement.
{"formula": "Ir3CuGa4", "space_group": "I4/mmm", "property": "electric field gradients and quadrupole couplings", "method": {"name": "r²SCAN", "program": "dft", "known_error": "These runs use's own PAW data, which differ from the ground state's."}, "notes": ["The gradients are for atoms at rest. Vzz is the tensor's principal value of largest size. A coupling is the size of eQVzz/h, for the isotope's tabulated quadrupole moment Q (Stone, IAEA, INDC(NDS)-0833, 2021). A site's number counts its element's sites in the structure's order.", "Spin–orbit coupling is left out, which can move the gradients at and beside Ir. In our tests it moved some heavy elements' by next to nothing, and Bi's in Bi₂Se₃ by over half."], "caution": "Some of these results are doubtful; see the notes after them.", "values": {"sites": {"Ir1": {"Vzz_1e21_V_per_m2": -6.04, "asymmetry": 0.0, "Vzz_axis": "along c", "isotope": "191Ir", "quadrupole_coupling_size_MHz": 119, "highest_NQR_line_MHz": 59.5}, "Ir2": {"Vzz_1e21_V_per_m2": 10.2, "asymmetry": 0.0, "Vzz_axis": "along c", "isotope": "191Ir", "quadrupole_coupling_size_MHz": 201, "highest_NQR_line_MHz": 101}, "Cu": {"Vzz_1e21_V_per_m2": 4.17, "asymmetry": 0.0, "isotope": "63Cu", "quadrupole_coupling_size_MHz": 22.2, "highest_NQR_line_MHz": 11.1}, "Ga": {"Vzz_1e21_V_per_m2": 6.57, "asymmetry": 0.2, "isotope": "69Ga", "quadrupole_coupling_size_MHz": 27.2, "highest_NQR_line_MHz": 13.7}}}, "structure": {"cell": {"a": 4.064, "c": 13.402}, "sites": [["Ir", "2a", 0, 0, 0], ["Ir", "4e", 0, 0, 0.2408], ["Cu", "2b", 0, 0, 0.5], ["Ga", "8g", 0, 0.5, 0.126]], "relaxed_in": "r²SCAN", "starting_structure": "a calculated one from the Alexandria database"}, "ground_state": {"method": "r²SCAN", "program": "dft", "energy_above_hull_meV_per_atom": 91, "magnetic_order": "none"}, "notes_on_the_results": {"notes": ["By Löwdin's projections in the DFT code, Ir1's d orbitals hold 8.21 electrons, and dxy + dx²−y² − (dxz + dyz)/2 − dz² is 0.00, with z along the axis of Vzz; Ir2's d orbitals hold 8.13 electrons, and dxy + dx²−y² − (dxz + dyz)/2 − dz² is −0.12, with z along the axis of Vzz. These counts move charge from anions to cations, so they compare only between sites with like neighbours, and to about 0.03 electron. A positive imbalance makes Vzz more positive, but uneven p orbitals, which aren't counted, often outweigh it.", "The gradient at Ir1 and Ir2 is less sure than the known error says.", "At Cu and Ga, a coarser mesh of k-points may change the gradient by up to a quarter, or by 0.04 × 10²¹ V/m² where it is small."]}, "run_times": {"this_property": ["r²SCAN single point with electric field gradients (8 atoms, 3,888 k-points): 46 s on 4 vCPUs (Intel Xeon).", "r²SCAN single point with electric field gradients on a coarser k-mesh as a check (8 atoms, 1,728 k-points): 29 s on 4 vCPUs (Intel Xeon).", "r²SCAN single point (8 atoms, 800 k-points): 21 s on 4 vCPUs (AMD EPYC).", "Together these used 6.4 vCPU-minutes."]}}